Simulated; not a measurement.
{"formula": "NaLiYb2F8", "space_group": "Cmcm", "property": "band gap", "method": {"name": "HSE06, without phonons or spin–orbit coupling", "program": "dft", "known_error": "We have no test on such magnets, and in our tests on 44 magnetic insulators of 3d metals HSE06 missed the measured gap by 0.7 eV on average."}, "notes": ["The least direct gap is taken within one spin.", "HSE06's band edges were sought on its k-mesh, at points where the ground state's bands lie at or near their edges, and where its own levels pointed to a narrower gap. So a place that symmetry doesn't fix is usually taken from those bands, and is only rough.", "Spin–orbit coupling, which is left out, splits a partly filled f shell, and may change this gap markedly.", "Coordinates of k are in the reciprocal axes of the conventional cell.", "The remaining notes are on the crystal's structure and ground state.", "r²SCAN binds trivalent Yb too weakly, by about 0.6 eV for each Yb atom beyond its usual error, and divalent YbCl₂ by 0.4, in our tests against measurement. It also puts Yb's filled 4f levels too high, which narrows the gap of a compound of divalent Yb or closes it.", "r²SCAN can choose the wrong magnetic order, or give one to a crystal that really has none."], "caution": "The crystal's structure or ground state is in some doubt; see the notes after the results.", "values": {"band_gap_eV": 6.65, "gap_type": "indirect, but nearly direct", "valence_top_at": "near k = (0, 0.75, 0.29)", "conduction_bottom_at": "Γ", "least_direct_gap_eV": 6.67, "least_direct_gap_at": "Γ", "band_gap_with_spin_orbit_eV": null}, "structure": {"cell": {"a": 10.312, "b": 8.193, "c": 6.941}, "sites": [["Na", "4c", 0, 0.3412, 0.25], ["Li", "4a", 0, 0, 0], ["Yb", "8g", 0.1873, 0.7368, 0.25], ["F", "4c", 0, 0.6099, 0.25], ["F", "4c", 0, 0.9141, 0.25], ["F", "8g", 0.2185, 0.4733, 0.25], ["F", "16h", 0.1375, 0.2004, 0.0507]], "relaxed_in": "r²SCAN", "starting_structure": "a measured one from the Crystallography Open Database"}, "ground_state": {"method": "r²SCAN", "program": "dft", "energy_above_hull_meV_per_atom": 15, "band_gap_eV": 1.14, "band_gap_with_spin_orbit_eV": 0.82, "magnetic_order": "ferromagnetic", "kind_of_order_is_decided_in_this_method": false}, "notes_on_the_results": {"notes": ["Both edges belong to the minority spin.", "HSE06 with spin–orbit coupling isn't set up here for magnets. The change that the coupling makes in r²SCAN would leave a gap of 6.32 eV, but what it does to this partly filled shell there needn't hold in HSE06.", "The remaining notes are on the crystal's structure and ground state.", "The magnetic order is undecided, since the lowest states are too close to rank with confidence."]}, "run_times": {"this_property": ["HSE06 single point with band energies (24 atoms, 36 k-points, bands at 4 k-points, spin-polarised): 11 min on 16 vCPUs (AMD EPYC)."]}}